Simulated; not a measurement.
{"formula": "TiSi", "space_group": "Pnma", "property": "relaxed structure and ground state", "method": {"name": "LDA", "program": "dft", "in_general": "The crystal is relaxed with density functional theory in a plane-wave PAW code, using LDA, the local density approximation, with spin. DFT starts from a learned potential's guess (PET-MAD or PET-OMat) where that lies near the starting structure, and from the starting structure too where the guess goes far. A few collinear magnetic orders are tried wherever a moment survives, and the relaxation keeps the starting symmetry unless such an order lowers it. All this is at 0 K, for perfectly ordered crystals, without zero-point energy, spin–orbit coupling, a Hubbard U or long-range dispersion forces.", "caveats": ["Its PAW files were made for PBE, and in tests two programs' LDA formation energies typically differed by 0.01 eV per atom, and by 0.02 in oxides."]}, "values": {"volume_Å3_per_atom": 14.15, "density_g_per_cm3": 4.46, "formation_energy_eV_per_atom": -0.852, "band_gap_eV": 0.0, "magnetic_order": "none"}, "structure": {"cell": {"a": 6.401, "b": 3.59, "c": 4.925}, "sites": [["Ti", "4c", 0.1761, 0.25, 0.1293], ["Si", "4c", 0.0443, 0.25, 0.6469]], "relaxed_in": "LDA", "starting_structure": "a calculated one from the Materials Project", "before_relaxation": {"space_group": "Pnma", "cell": {"a": 6.512, "b": 3.632, "c": 4.993}, "sites": [["Ti", "4c", 0.1757, 0.25, 0.1282], ["Si", "4c", 0.0439, 0.25, 0.6446]]}}, "notes_on_the_results": {"notes": ["Relaxed TiSi: space group Pnma, 8 atoms in the primitive cell, 14.15 Å³ per atom, 4.46 g/cm³", "Neighbours: Ti has 7 Si at 2.52 to 2.72 Å and 8 Ti (2 at 3.15, 4 at 3.19 and 2 at 3.41 Å). Si has 2 Si at 2.37 Å and 7 Ti at 2.52 to 2.72 Å.", "Formation energy: −0.852 eV per atom, from ω-Ti (space group P6/mmm; LDA puts this form 24 meV per atom lower than hcp Ti) and Si (space group Fd-3m).", "Magnetism: no moments. No lower state came from starting with parallel spins.", "Band gap (LDA): none, as the valence and conduction bands overlap, by at least 0.45 eV. The density of states at the Fermi level, averaged over about 0.1 eV, is 0.26 per eV per atom."]}, "run_times": {"this_calculation": ["LDA single point, 5 runs (8 atoms): from 6 s (90 k-points, spin-polarised) to 15 s (720 k-points) on 4 vCPUs (Intel Xeon), summing to 45 s.", "LDA relaxation (8 atoms, 360 k-points, 6 steps): 17 s on 4 vCPUs (Intel Xeon).", "LDA single point with band energies, 3 runs (8 atoms, 384 k-points): from 9 s (bands at 20 k-points) to 15 s (bands at 338 k-points) on 4 vCPUs (Intel Xeon), summing to 34 s.", "LDA single point with band energies (8 atoms, 384 k-points, bands at 1,041 k-points): 18 s on 16 vCPUs (Intel Xeon).", "Together these used 11 vCPU-minutes."]}}